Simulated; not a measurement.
{"formula": "Sc2Pt3Si2", "space_group": "Pbam", "property": "Seebeck coefficient against doping and temperature", "of": {"carriers": "holes"}, "method": {"name": "Boltzmann equation at a constant relaxation time, on r²SCAN's bands with spin–orbit coupling", "program": "The DFT code and BoltzTraP2 26.3.1", "known_error": "In our tests on six undoped semimetals at 300 K, it had the wrong sign in four, and missed the measured coefficients by 9 to 177 μV/K. In later tests with the DFT code on ScAs and WSi₂, whose bands overlap by over 1 eV, it had the right signs, and missed their small coefficients by up to 7 μV/K. Our only test on a doped crystal whose bands overlap by over 0.1 eV in r²SCAN was Cu₃SbSe₄, which is really a semiconductor, and there it missed measured coefficients by up to 340 μV/K. Our checks add no k-points between the lines that a note describes, so a value can occasionally be off by several times what they show, above all where many bands cross near an edge, as in a supercell."}, "notes": ["Each mass is that of one parabolic band with as many holes and the same conductivity or Seebeck coefficient. Those are of the holes alone, and count the undoped crystal's own among them.", "The values without an axis are for grains of all orientations side by side.", "While one sign of carrier conducts, the coefficient depends on how the relaxation time changes with energy, and not on its length. The second set of values has scattering in proportion to the density of states, which in doped crystals missed measurements by more, nearly always falling short, and sometimes had the wrong sign. Among undoped semimetals it had the measured sign in CoSi, NbP, NbAs, TaAs and ScAs, but on r²SCAN's bands not in Fe₂VAl.", "Doping only moves the Fermi level in the static crystal's bands, which is crude at 10²¹ per cm³. Phonon drag and polarons are left out, and whether the crystal can be so doped or so heated isn't calculated."], "caution": "Some of these results are doubtful; see the notes after them.", "structure": {"cell": {"a": 6.378, "b": 8.686, "c": 4.051}, "sites": [["Sc", "4g", 0.1087, 0.3305, 0], ["Pt", "2a", 0, 0, 0], ["Pt", "4h", 0.1911, 0.588, 0.5], ["Si", "4h", 0.0744, 0.8508, 0.5]], "relaxed_in": "r²SCAN", "starting_structure": "a measured one from the Crystallography Open Database"}, "values": {"net_doping_per_cm3": [1e+18, 1e+19, 1e+20, 1e+21], "seebeck_coefficient_microvolt_per_K": {"300 K": [9, 9, 9, 8], "600 K": [12, 12, 12, 10], "900 K": [10, 10, 11, 10]}, "seebeck_coefficient_with_scattering_by_density_of_states_microvolt_per_K": {"300 K": [16, 16, 16, 6], "600 K": [21, 21, 20, 6], "900 K": [18, 18, 17, 4]}, "seebeck_coefficient_by_axis_microvolt_per_K": {"a": {"300 K": [null, null, null, 1], "600 K": [null, null, null, -12], "900 K": [null, null, null, -27]}, "b": {"300 K": [null, null, null, 10], "600 K": [37, 37, 35, 15], "900 K": [43, 43, 41, 19]}, "c": {"300 K": [6, 6, 7, 7], "600 K": [9, 9, 9, 12], "900 K": [6, 6, 7, 12]}}, "conductivity_over_relaxation_time_1e18_per_ohm_m_s": {"300 K": [67, 67, 68, 76], "600 K": [68, 68, 69, 75], "900 K": [69, 69, 70, 73]}, "conductivity_over_relaxation_time_by_axis_1e18_per_ohm_m_s": {"a": {"300 K": [null, null, null, 24], "600 K": [null, null, null, 25], "900 K": [null, null, null, 26]}, "b": {"300 K": [69, 69, 71, 85], "600 K": [67, 67, 69, 81], "900 K": [65, 65, 66, 75]}, "c": {"300 K": [110, 110, 110, 120], "600 K": [110, 110, 110, 120], "900 K": [110, 110, 110, 120]}}, "undoped_seebeck_coefficient_microvolt_per_K": {"300 K": 9, "600 K": 12, "900 K": 10}, "undoped_seebeck_coefficient_with_scattering_by_density_of_states_microvolt_per_K": {"300 K": 16, "600 K": 21, "900 K": 18}, "undoped_seebeck_coefficient_by_axis_microvolt_per_K": {"a": {"300 K": null, "600 K": null, "900 K": null}, "b": {"300 K": null, "600 K": 37, "900 K": 43}, "c": {"300 K": 6, "600 K": 9, "900 K": 6}}, "undoped_conductivity_over_relaxation_time_1e18_per_ohm_m_s": {"300 K": 67, "600 K": 68, "900 K": 69}, "undoped_conductivity_over_relaxation_time_by_axis_1e18_per_ohm_m_s": {"a": {"300 K": null, "600 K": null, "900 K": null}, "b": {"300 K": 69, "600 K": 67, "900 K": 65}, "c": {"300 K": 110, "600 K": 110, "900 K": 110}}, "undoped_carriers_of_each_sign_per_cm3": {"300 K": 8.6e+20, "600 K": 9.3e+20, "900 K": 1e+21}, "fermi_level_below_the_valence_band_top_eV": {"300 K": [0.31, 0.31, 0.32, 0.41], "600 K": [0.31, 0.31, 0.32, 0.41], "900 K": [0.32, 0.32, 0.33, 0.41]}, "conductivity_mass_in_electron_masses": {"300 K": [0.63, 0.63, 0.64, 0.76], "600 K": [0.68, 0.68, 0.69, 0.82], "900 K": [0.77, 0.77, 0.78, 0.91]}, "seebeck_mass_in_electron_masses": {"300 K": [1.1, 1.1, 1.1, 0.84], "600 K": [1.0, 1.0, 1.0, 0.8], "900 K": [0.93, 0.93, 0.92, 0.78]}, "highest_power_factor_over_relaxation_time_1e10_W_per_m_K2_s": {"300 K": null, "600 K": 1.1, "900 K": 0.86}, "doping_at_that_power_factor_per_cm3": {"300 K": null, "600 K": 4e+20, "900 K": 5e+20}, "seebeck_coefficient_at_that_power_factor_microvolt_per_K": {"300 K": null, "600 K": 13, "900 K": 11}, "overlap_of_these_bands_eV": 0.83}, "ground_state": {"method": "r²SCAN", "program": "dft", "energy_above_hull_meV_per_atom": 0, "magnetic_order": "none"}, "notes_on_the_results": {"notes": ["The undoped crystal's own electrons and holes change the coefficient by 10 μV/K or more up to 10²¹ per cm³ at 300 K, up to 10²¹ at 600 K and up to 10²¹ at 900 K, and the second set's often at heavier doping and lower temperature too. Those values hang on the overlap, and on giving electrons and holes the same relaxation time. HSE06 gives these bands no gap.", "The bands have an overlap of 0.83 eV, against an overlap of 0.86 eV without spin–orbit coupling. A narrow gap or an overlap can change much with the method, and these results with it.", "Within 0.3 eV of their top, the valence bands have maxima at the zone-boundary point k = (0.5, 0.5, 0) (one valley, shared by 2 bands). Here k is in the reciprocal axes of the conventional cell. Valleys with a barrier of under 15 meV between them count as one. Where two bands cross, the interpolation can make the crossing look like a valley.", "The sums count the calculated bands' states within 1.2 eV of the band edges, with BoltzTraP2's limit on the Fermi function's argument (fd._FD_XMAX) set to 60. For the second set, our script finds the mean squared velocity at each energy in bins of 0.005 meV, on up to eight randomly shifted k-meshes.", "BoltzTraP2 interpolated the bands from 2,425 k-points that symmetry leaves distinct, and misses further points in and around the overlap by about 1 meV. The crystal's lattice planes lie up to 8.7 Å apart, so each k-point near a band edge was put on a line of 12 across the zone, at right angles to those planes. As a check, the sums were repeated with lines of half as many, and with a Fourier series that is smoother from one line to the next, and on a coarser mesh of the interpolated bands, each time with other random shifts. That changes the given tables of Seebeck coefficients and conductivities by 5% or less, with a coefficient's size taken as at least 86 μV/K and at most 500. Any that it changes by over 5%, or doesn't give, is null, as is an axis's coefficient wherever its conductivity is. So is any mass or power factor that rests on one, or itself changes by over 10%, or whose best doping isn't settled.", "If the real crystal has a gap, even HSE06 may leave it too narrow or closed, since the structure was relaxed without one, which can move the bonds that set it.", "The undoped values hang on the overlap, and the coefficient above all on the assumption that electrons and holes have the same relaxation time.", "The highest power factor is sought among the dopings of 10¹⁷ to 10²¹ per cm³ that give the coefficient the carriers' own sign, and leave the Fermi level within 0.5 eV of the overlap. At 600 and 900 K its coefficient is under 100 μV/K in size, so the carriers' own conduction of heat would leave a poor thermoelectric."]}, "run_times": {"this_property": ["r²SCAN+SOC single point with band energies, 15 runs (14 atoms, 240 k-points): from 39 s (bands at 40 k-points) to 3.6 min (bands at 212 k-points) on 16 vCPUs, summing to 28 min.", "BoltzTraP2, band interpolation and Boltzmann transport, 4 runs (14 atoms, 13 bands): from 65 s (1,677 irreducible k-points) to 2.1 min (2,425 irreducible k-points) on 4 vCPUs (Intel Xeon), summing to 5.8 min.", "BoltzTraP2, band interpolation and search for valleys (14 atoms, 13 bands, 735 irreducible k-points): 16 s on 4 vCPUs (AMD EPYC).", "Together these used 7.8 vCPU-hours."]}}